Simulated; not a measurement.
{"formula": "K3Nb2AsSe11", "space_group": "Cc", "property": "the gap and the moments in a hybrid functional", "method": {"name": "a hybrid functional, starting from the crystal as relaxed in r²SCAN+rVV10", "program": "dft", "settings": {"hybrid": "PBE0"}, "run_in": "PBE0", "as_run": ["The DFT code calculated the crystal as relaxed in r²SCAN+rVV10, with no atom moved, in PBE0, which has 25% exact exchange at every range, with the rest of exchange and correlation from PBE."], "in_general": "Bands and any moments are made self-consistent in the hybrid from the ground state's magnetic order, with atoms held and without spin–orbit coupling. The less a crystal screens, the more exact exchange it needs. In our tests against 125 nonmagnetic solids' measured gaps, HSE06 was mostly nearer where PBE0 gave under 5 eV, which averaged 0.5 too wide. PBE0 was nearer above. Beyond 6.5 eV both fell short. The DFT code gives the levels and the moments, and our own scripts find the band edges among them."}, "notes": ["The DFT code calculated the crystal as relaxed in r²SCAN+rVV10, with no atom moved, in PBE0, which has 25% exact exchange at every range, with the rest of exchange and correlation from PBE."], "values": {"band_gap_by_PBE0_in_eV": 2.61}, "structure": {"cell": {"a": 14.928, "b": 12.868, "c": 9.944, "beta": 100.68}, "sites": [["K", "4a", 0, 0.0687, 0], ["K", "4a", 0.1174, 0.4192, 0.7527], ["K", "4a", 0.2453, 0.0758, 0.6643], ["Nb", "4a", 0.1996, 0.2265, 0.2715], ["Nb", "4a", 0.3851, 0.2927, 0.0865], ["As", "4a", 0.4619, 0.1501, 0.8164], ["Se", "4a", 0.0391, 0.1704, 0.6717], ["Se", "4a", 0.0881, 0.3115, 0.0707], ["Se", "4a", 0.1184, 0.3494, 0.4265], ["Se", "4a", 0.127, 0.0751, 0.3305], ["Se", "4a", 0.2031, 0.2017, 0.0107], ["Se", "4a", 0.2995, 0.4658, 0.0251], ["Se", "4a", 0.3088, 0.4064, 0.2503], ["Se", "4a", 0.3334, 0.2465, 0.4824], ["Se", "4a", 0.3695, 0.1548, 0.293], ["Se", "4a", 0.393, 0.3168, 0.8251], ["Se", "4a", 0.3957, 0.0916, 0.0096]], "relaxed_in": "r²SCAN+rVV10", "starting_structure": "a measured one from the Crystallography Open Database"}, "notes_on_the_results": {"notes": ["Band gap (PBE0): 2.61 eV, indirect, from a point near k = (0.41, 0, 0.27) to a point near k = (0.85, 0, −0.54). At their nearest, the two edges' k-points lie 0.24 Å⁻¹ apart. The least direct gap is 2.67 eV, at a point near k = (0.76, 0.06, −0.59). r²SCAN+rVV10's own gap is 1.42 eV, from a point near k = (0, 0.6, 0) to a point near k = (0.85, 0, −0.54), and its least direct gap is 1.49 eV. Here k is in the reciprocal axes of the conventional cell."]}, "run_times": {"this_calculation": ["PBE0 single point with band energies (34 atoms, 9 k-points, bands at 9 k-points): 4.0 min on 32 vCPUs (AMD EPYC)."]}}